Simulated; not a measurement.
{"formula": "CaPdAu6", "space_group": "P4/mmm", "property": "plasma frequency and Fermi velocity", "method": {"name": "r²SCAN", "program": "The DFT code and BoltzTraP2 26.3.1", "known_error": "In our tests on 28 metals, its plasma frequencies missed the measured ones by 13% in the median and were mostly too high, most of all in the magnets Fe and FeSn, at 1.7 and 2.6 times the measured."}, "notes": ["BoltzTraP2 interpolated the bands from 2238 irreducible k-points. The sums over the Fermi surface are at 300 K, without spin–orbit coupling. The plasma frequency is Drude's, unscreened. All electrons are taken to have one mean free path λ, which isn't calculated. Correlations that make electrons heavier are left out."], "values": {"plasma_frequency_eV": 5.65, "rms_fermi_velocity_1e5_m_per_s": 8.13, "resistivity_times_mean_free_path_1e-16_ohm_m2": 13.3, "lowest_plasma_frequency_eV": 5.53, "highest_plasma_frequency_eV": 5.89, "resistivity_times_mean_free_path_along_best_axis_1e-16_ohm_m2": 12.6, "resistivity_times_mean_free_path_along_worst_axis_1e-16_ohm_m2": 13.7}, "structure": {"cell": {"a": 5.875, "c": 4.196}, "sites": [["Ca", "1a", 0, 0, 0], ["Pd", "1c", 0.5, 0.5, 0], ["Au", "2f", 0, 0.5, 0], ["Au", "4k", 0.2574, 0.2574, 0.5]], "relaxed_in": "r²SCAN", "starting_structure": "a calculated one from the Alexandria database"}, "ground_state": {"method": "r²SCAN", "program": "dft", "energy_above_hull_meV_per_atom": 79, "magnetic_order": "none"}, "notes_on_the_results": {"notes": ["The plasma frequency is 5.53 eV in the ab plane and 5.89 along c, with a root mean square of 5.65. On their own k-mesh, these sums have 0.33 states per eV and atom at the Fermi level.", "The resistivity times λ is 13.7 × 10⁻¹⁶ Ω m² in the ab plane and 12.6 along c, with a harmonic mean of 13.3."]}, "run_times": {"this_property": ["r²SCAN single point with band energies, 2 runs (8 atoms, 300 k-points): 22 s (bands at 64 k-points) and 25 s (bands at 150 k-points) on 4 vCPUs (Intel Xeon).", "r²SCAN single point with band energies, 8 runs (8 atoms, 300 k-points): from 12 s (bands at 336 k-points) to 32 s (bands at 1,119 k-points) on 16 vCPUs (Intel Xeon), summing to 2.7 min.", "BoltzTraP2, band interpolation and Boltzmann transport, 5 runs (8 atoms, 6 bands): from 8 s (64 irreducible k-points) to 39 s (2,238 irreducible k-points) on 4 vCPUs (AMD EPYC), summing to 85 s.", "Together these used 53 vCPU-minutes."]}}